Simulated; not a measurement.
{"material": "amorphous Al₆₈Si₃₂ oxynitride with 31% N", "family": "amorphous high-κ oxides", "design": {"base": "Al", "second": "Si", "second_percent": 32, "third": null, "third_percent": 0, "fourth": null, "fourth_percent": 0, "nitrogen": 31}, "nominal_atomic_percent": {"Al": 27.9, "N": 18.28, "O": 40.69, "Si": 13.13}, "method": "One cell of this glass, which learned potentials quenched from the melt and DFT then relaxed. One cell's values scatter about the glass's. Springs kept the hot anions from pairing. So fast a quench leaves more disorder than a real glass has, and the composition may really crystallise or unmix. VASP then calculated the cells in r²SCAN+rVV10 at one k-point, without spin. A cell counts as relaxed if no force is over 0.15 eV/Å. A learned potential proposes how the ions follow a strain or a field, and directions in which it slides are pinned. That can leave one cell's modulus a fifth too high. The moduli are Voigt's averages, an upper bound. Neighbours are counted within 1.32 times the cation's usual distance to its three nearest anions, and their means are over the cations. The mean bond length averages each kind of bond's median. The formation energy is from the elements' crystals and molecules, whose runs had their own cutoff and k-meshes, with no correction. The electrons' responses are plain r²SCAN's. The spectrum is of independent electrons on a finer mesh, with the empty bands raised by HSE06's shift. Tauc's line is fitted where α is 30,000 to 200,000 per cm, and no gap is given where it ends well below the cells' lowest transitions. The index is at 633 nm, from ε∞ in a finite field, with that spectrum's dispersion.", "check_against_measurements": {"summary": "Against measurements on dense films and bulk glasses of oxides and oxynitrides, this method's mean error, and its root-mean-square error in a change, were: density 1% low and 5% (45 cases); Young's modulus 18% low and 21% (29 cases); index 1% high and 3% (34 cases); dielectric constant κ 3% low and 37% (76 cases); Tauc gap 13% low and 23% (31 cases, and 1 with no value). Over amorphous materials of all sorts, they were 1% high and 2% for 50 bond lengths, and 1% high and 13% for 53 coordination numbers. No formation energy or thermal conductivity was compared.", "properties": {"density": {"bar": "met", "least_change_taken_as_resolved": "12%"}, "Young's modulus": {"bar": "missed, with an error in a change of 21% (23% among films), against a bar of 11% and 64% for predicting no change", "least_change_taken_as_resolved": "26%"}, "refractive index": {"bar": "missed, with an error in a change of 4.1% among films, against a bar of 3.5% and 19% for predicting no change", "least_change_taken_as_resolved": "7%"}, "dielectric constant κ": {"bar": "missed, with an error in a change of 37% (45% among films), against a bar of 15% and 90% for predicting no change", "least_change_taken_as_resolved": "57%"}, "Tauc gap": {"bar": "missed, with an error in a change of 23%, against a bar of 9% and 39% for predicting no change", "least_change_taken_as_resolved": "26%"}, "mean bond length": {"bar": "missed, with an error in a change of 2.7% among films, against a bar of 2% and 22% for predicting no change", "least_change_taken_as_resolved": "4%"}, "mean coordination number": {"bar": "missed, with an error in a change of 13% (15% among films), against a bar of 10% and 69% for predicting no change", "least_change_taken_as_resolved": "17%"}}}, "atoms_in_the_cell": {"Al": 28, "N": 18, "O": 41, "Si": 13}, "density_g_per_cm3": 2.971, "youngs_modulus_gpa": 174.887, "mean_coordination": 4.244, "mean_bond_length_angstrom": 1.789, "formation_energy_ev_per_atom": -2.507, "static_dielectric_constant": 7.551, "refractive_index": 1.756, "tauc_gap_ev": 5.054, "bulk_modulus_gpa": 130.279, "shear_modulus_gpa": 68.515, "electronic_dielectric_constant": 3.024, "hse06_gap_between_levels_at_gamma_ev": 4.185, "failures": [], "structure_from_the_learned_potential": {"cubic_cell_side_angstrom": 10.427, "positions_angstrom": {"Al": [[2.739, 3.558, 7.369], [9.069, 3.859, 0.527], [0.313, 0.721, 0.087], [9.795, 5.735, 2.739], [5.145, 0.525, 0.494], [4.91, 4.605, 5.613], [1.899, 0.645, 7.819], [4.144, 7.125, 3.864], [5.937, 0.483, 8.468], [6.836, 2.829, 9.417], [10.115, 6.98, 7.023], [8.025, 5.172, 7.968], [6.883, 5.659, 3.654], [5.463, 7.356, 6.1], [5.422, 8.02, 9.411], [9.376, 4.428, 5.334], [3.94, 3.013, 10.155], [0.124, 9.732, 6.134], [6.127, 9.966, 5.175], [7.977, 9.366, 10.238], [0.947, 0.136, 3.225], [7.496, 10.043, 2.294], [4.579, 0.499, 3.008], [8.936, 0.512, 8.059], [6.012, 3.303, 1.822], [1.243, 3.562, 0.751], [7.167, 2.404, 6.421], [2.458, 9.596, 0.478]], "N": [[3.126, 1.846, 7.252], [2.078, 5.32, 0.55], [10.275, 4.069, 1.99], [7.45, 0.998, 5.288], [7.512, 1.743, 8.115], [2.01, 9.266, 3.955], [9.22, 4.514, 9.219], [3.914, 0.758, 4.695], [0.337, 7.957, 5.73], [5.474, 6.069, 4.724], [8.606, 8.672, 1.523], [5.272, 1.873, 9.652], [4.448, 8.584, 5.134], [8.403, 6.951, 7.644], [2.483, 6.591, 4.515], [0.673, 4.388, 4.47], [0.774, 9.893, 1.473], [0.248, 7.354, 2.919]], "O": [[10.106, 0.192, 4.6], [4.9, 5.678, 7.057], [1.136, 1.867, 3.081], [2.579, 7.99, 10.229], [0.148, 7.469, 0.265], [6.487, 4.026, 3.261], [5.942, 7.851, 7.738], [10.194, 5.186, 6.805], [2.54, 2.475, 0.504], [2.965, 4.401, 3.015], [8.579, 0.875, 2.733], [8.592, 5.851, 1.315], [3.837, 4.127, 8.714], [1.796, 0.219, 9.557], [3.804, 10.213, 1.509], [2.174, 9.843, 6.536], [6.691, 7.014, 2.546], [4.002, 6.682, 2.155], [9.338, 2.736, 4.367], [9.344, 10.407, 9.73], [10.336, 2.43, 0.142], [5.281, 1.722, 1.98], [5.354, 0.36, 6.785], [6.965, 7.732, 10.344], [8.969, 9.465, 7.006], [6.082, 9.946, 3.343], [4.882, 9.709, 9.534], [7.283, 9.598, 8.571], [7.937, 4.052, 6.422], [4.624, 4.223, 0.978], [4.695, 6.456, 9.628], [0.177, 0.771, 7.356], [5.384, 2.895, 6.052], [6.996, 8.502, 5.749], [1.281, 3.635, 8.266], [6.827, 10.386, 0.711], [7.395, 3.232, 0.633], [8.632, 5.531, 4.128], [3.121, 4.244, 5.703], [0.955, 6.282, 8.632], [6.467, 4.539, 8.757]], "Si": [[4.328, 1.53, 6.157], [0.25, 3.162, 3.381], [10.326, 8.378, 1.61], [4.982, 5.289, 8.617], [0.192, 4.774, 8.371], [8.756, 1.161, 4.305], [2.241, 4.958, 4.412], [7.669, 7.194, 1.315], [3.432, 5.276, 1.652], [1.539, 6.756, 10.187], [1.226, 7.728, 4.299], [7.622, 8.41, 7.304], [3.119, 9.654, 5.167]]}}, "structure_relaxed_by_dft": {"cubic_cell_side_angstrom": 10.428, "positions_angstrom": {"Al": [[2.747, 3.562, 7.364], [9.07, 3.864, 0.535], [0.308, 0.72, 0.086], [9.782, 5.742, 2.742], [5.143, 0.527, 0.489], [4.921, 4.609, 5.613], [1.89, 0.66, 7.815], [4.147, 7.132, 3.868], [5.935, 0.486, 8.463], [6.847, 2.83, 9.419], [10.137, 6.986, 7.058], [8.028, 5.172, 7.971], [6.881, 5.668, 3.658], [5.469, 7.358, 6.106], [5.407, 8.023, 9.415], [9.375, 4.434, 5.341], [3.947, 3.018, 10.152], [0.136, 9.728, 6.14], [6.131, 9.961, 5.181], [7.971, 9.37, 10.231], [0.95, 0.139, 3.224], [7.486, 10.042, 2.29], [4.573, 0.495, 3.002], [8.93, 0.505, 8.059], [6.017, 3.301, 1.825], [1.251, 3.551, 0.778], [7.168, 2.405, 6.417], [2.46, 9.597, 0.465]], "N": [[3.127, 1.847, 7.245], [2.083, 5.314, 0.541], [10.277, 4.083, 1.998], [7.448, 0.995, 5.289], [7.511, 1.743, 8.113], [2.008, 9.265, 3.952], [9.22, 4.497, 9.223], [3.901, 0.767, 4.686], [0.34, 7.948, 5.737], [5.475, 6.08, 4.728], [8.606, 8.674, 1.514], [5.276, 1.876, 9.647], [4.45, 8.589, 5.142], [8.409, 6.948, 7.661], [2.482, 6.594, 4.504], [0.677, 4.376, 4.492], [0.778, 9.889, 1.468], [0.242, 7.355, 2.918]], "O": [[10.116, 0.193, 4.605], [4.913, 5.682, 7.06], [1.127, 1.871, 3.072], [2.576, 7.992, 10.21], [0.147, 7.459, 0.261], [6.477, 4.033, 3.268], [5.943, 7.855, 7.745], [10.176, 5.186, 6.812], [2.553, 2.474, 0.51], [2.967, 4.403, 3.009], [8.58, 0.864, 2.734], [8.587, 5.85, 1.312], [3.842, 4.126, 8.712], [1.785, 0.216, 9.55], [3.805, 10.207, 1.499], [2.157, 9.854, 6.53], [6.699, 7.027, 2.553], [4.018, 6.682, 2.154], [9.336, 2.733, 4.371], [9.343, 10.402, 9.731], [10.341, 2.428, 0.167], [5.282, 1.721, 1.977], [5.349, 0.358, 6.777], [6.954, 7.743, 10.345], [8.995, 9.444, 7.028], [6.079, 9.95, 3.349], [4.88, 9.717, 9.528], [7.288, 9.611, 8.56], [7.929, 4.056, 6.424], [4.634, 4.223, 0.973], [4.693, 6.456, 9.634], [0.167, 0.784, 7.354], [5.385, 2.894, 6.048], [7.004, 8.504, 5.757], [1.287, 3.632, 8.255], [6.822, 10.387, 0.707], [7.397, 3.23, 0.639], [8.628, 5.531, 4.13], [3.131, 4.254, 5.705], [0.946, 6.283, 8.624], [6.471, 4.539, 8.766]], "Si": [[4.324, 1.532, 6.147], [0.248, 3.169, 3.388], [10.326, 8.377, 1.605], [4.99, 5.291, 8.62], [0.187, 4.758, 8.37], [8.758, 1.156, 4.308], [2.242, 4.958, 4.412], [7.667, 7.199, 1.311], [3.437, 5.278, 1.643], [1.541, 6.748, 10.182], [1.222, 7.728, 4.303], [7.631, 8.405, 7.313], [3.119, 9.654, 5.167]]}}, "run_times": ["melt and quench on the learned potential PET-MAD-S 1.6 (with VASP's single points, to correct its pressure), 6 runs (100 to 102 atoms): 5,073 to 8,174 s each on 4 vCPUs (AMD EPYC, Intel Xeon).", "r²SCAN+rVV10 relaxation in VASP, 6 runs (100 to 102 atoms): 206 to 364 s each on 16 vCPUs (AMD EPYC, Intel Xeon).", "r²SCAN response to a field in VASP, 4 runs (100 to 102 atoms): 355 to 837 s each on 16 vCPUs (AMD EPYC, Intel Xeon).", "r²SCAN+rVV10 force constants in VASP, 4 runs (100 to 102 atoms): 348 to 658 s each on 16 vCPUs (AMD EPYC, Intel Xeon).", "r²SCAN+rVV10 elastic constants in VASP, 6 runs (100 to 102 atoms): 504 to 986 s each on 16 vCPUs (AMD EPYC, Intel Xeon).", "HSE06 levels in VASP, 4 runs (100 to 102 atoms): 76 to 143 s each on 16 vCPUs (AMD EPYC, Intel Xeon).", "r²SCAN optical spectrum in VASP, 4 runs (100 to 102 atoms): 231 to 751 s each on 16 vCPUs (AMD EPYC, Intel Xeon)."]}